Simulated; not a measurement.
{"formula": "TaMnFeAl", "space_group": "F-43m", "property": "surface energy and work function", "of": {"face": "(1 1 0)", "termination": "TaMnFeAl, with TaMnFeAl at 2.16 Å beneath it as cut"}, "method": {"name": "r²SCAN on a slab", "program": "dft", "known_error": "In our r²SCAN tests on four faces of Fe and Ni, work functions were 0.25 to 1.0 eV too low, and Fe's mean surface energy matched measurement; other magnets' are untested."}, "notes": ["The slab was started in the crystal's magnetic order, and no other was tried at the face.", "The surface stress is rough: in our test on one face of a metal, it went from 0.8 to 1.9 N/m with the mesh and the thickness.", "The moments are sizes, for each element's outermost atoms, however deep those lie. Each is within a sphere whose radius is about 0.4 of its atom's shortest bond, so a change in that bond at the face changes the value by that alone.", "The cut breaks 15.1 Mn–Fe (3.06 Å), 15.1 Ta–Al (3.06 Å), 7.6 Fe–Al (2.65 Å), 7.6 Mn–Al (2.65 Å), 7.6 Ta–Fe (2.65 Å) and 7.6 Ta–Mn (2.65 Å) bonds per nm², for the two new faces together.", "The slab is bare and stoichiometric. A learned potential (PET-OMat) chose its cut and starting positions, from which r²SCAN relaxed it. A reconstruction may have been missed, and no other thickness was tried.", "The values leave out spin–orbit coupling.", "The remaining notes are on the crystal's structure and ground state.", "r²SCAN puts the magnetic metals Cr, Fe and Co too low in energy beside many of their compounds, so one that has been made can seem unstable, most of all where that element is among its competing phases.", "r²SCAN can give a metal moments that are too large, or that the real one lacks, and can choose the wrong order."], "structure": {"cell": {"a": 6.119}, "sites": [["Ta", "4a", 0, 0, 0], ["Mn", "4c", 0.25, 0.25, 0.25], ["Fe", "4d", 0.75, 0.75, 0.75], ["Al", "4b", 0.5, 0.5, 0.5]], "relaxed_in": "r²SCAN", "starting_structure": "a calculated one from the Open Quantum Materials Database", "slab": {"atoms": 20, "thickness_A": 10.8, "surface_cell": {"a": 4.33, "b": 6.12, "gamma": 90.0}}}, "values": {"surface_energy_J_per_m2": 2.1, "work_function_eV": 4.56, "tensile_surface_stress_averaged_over_directions_N_per_m": 2.2, "outer_atoms_move_out_from_slab_middle_A": {"Ta": -0.09, "Mn": 0.08, "Fe": -0.16, "Al": -0.07}, "moment_within_spheres_of_topmost_atoms_μB": {"Ta": 0.68, "Mn": 3.7, "Fe": 2.46}, "their_moment_within_spheres_in_the_crystal_μB": {"Ta": 0.57, "Mn": 3.32, "Fe": 2.54}}, "ground_state": {"method": "r²SCAN", "program": "dft", "energy_above_hull_meV_per_atom": 74, "magnetic_order": "ferrimagnetic"}, "run_times": {"this_property": ["The learned potential PET-OMat, first guess at the structure, which DFT may not use (4 atoms): 12 s on 4 vCPUs (AMD EPYC).", "The learned potential PET-OMat, screening and relaxations of candidate slabs, 3 runs (at most 96 atoms): from 15 s (1 face) to 59 s (8 faces) on 16 vCPUs (AMD EPYC), summing to 90 s.", "r²SCAN relaxation in a fixed cell, 3 runs (spin-polarised, cell with vacuum): from 21 s (12 atoms, 81 k-points, 6 steps) to 58 s (20 atoms, 54 k-points, 5 steps) on 16 vCPUs (Intel Xeon), summing to 2.1 min.", "r²SCAN single point, 3 runs (spin-polarised, cell with vacuum): from 25 s (12 atoms, 169 k-points) to 94 s (20 atoms, 117 k-points) on 16 vCPUs (Intel Xeon), summing to 2.9 min.", "r²SCAN single point, 3 runs (4 atoms, spin-polarised): from 3.4 min (3,211 k-points) to 6.6 min (3,510 k-points) on 4 vCPUs (Intel Xeon), summing to 14 min.", "Together these used 2.7 vCPU-hours.", "These runs were for 3 cuts of its faces together."]}}